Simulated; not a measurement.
{"formula": "Mg2HfIn4", "space_group": "Cmmm", "property": "plasma frequency and Fermi velocity", "method": {"name": "r²SCAN", "program": "The DFT code and BoltzTraP2 26.3.1", "known_error": "In our tests on 28 metals, its plasma frequencies missed the measured ones by 13% in the median and were mostly too high, most of all in the magnets Fe and FeSn, at 1.7 and 2.6 times the measured."}, "notes": ["BoltzTraP2 interpolated the bands from 540 irreducible k-points. The sums over the Fermi surface are at 300 K, without spin–orbit coupling. The plasma frequency is Drude's, unscreened. All electrons are taken to have one mean free path λ, which isn't calculated. Correlations that make electrons heavier are left out."], "structure": {"cell": {"a": 8.341, "b": 8.963, "c": 4.495}, "sites": [["Mg", "4g", 0.2091, 0, 0], ["Hf", "2c", 0.5, 0, 0.5], ["In", "4f", 0.25, 0.25, 0.5], ["In", "4i", 0, 0.2755, 0]], "relaxed_in": "r²SCAN", "starting_structure": "a calculated one from the Alexandria database"}, "values": {"plasma_frequency_eV": 4.07, "rms_fermi_velocity_1e5_m_per_s": 6.5, "resistivity_times_mean_free_path_1e-16_ohm_m2": 20.6, "lowest_plasma_frequency_eV": 3.52, "highest_plasma_frequency_eV": 4.61, "resistivity_times_mean_free_path_along_best_axis_1e-16_ohm_m2": 15.6, "resistivity_times_mean_free_path_along_worst_axis_1e-16_ohm_m2": 27.5}, "ground_state": {"method": "r²SCAN", "program": "dft", "energy_above_hull_meV_per_atom": 53, "magnetic_order": "none"}, "notes_on_the_results": {"notes": ["The plasma frequency is 4.61 eV along c, 4.01 along b and 3.52 along a, with a root mean square of 4.07. On their own k-mesh, these sums have 0.36 states per eV and atom at the Fermi level.", "The resistivity times λ is 15.6 × 10⁻¹⁶ Ω m² along c, 22.1 along b and 27.5 along a, with a harmonic mean of 20.6."]}, "run_times": {"this_property": ["r²SCAN single point with band energies (7 atoms, 288 k-points, bands at 84 k-points): 28 s on 4 vCPUs (Intel Xeon).", "r²SCAN single point with band energies, 4 runs (7 atoms, 288 k-points): from 9 s (bands at 215 k-points) to 10 s (bands at 320 k-points) on 16 vCPUs (AMD EPYC), summing to 37 s.", "BoltzTraP2, band interpolation and Boltzmann transport, 3 runs (7 atoms, 5 bands): from 9 s (215 irreducible k-points) to 11 s (84 irreducible k-points) on 4 vCPUs (AMD EPYC), summing to 29 s.", "Together these used 14 vCPU-minutes."]}}